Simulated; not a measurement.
{"formula": "LiAsTe2", "space_group": "Cc", "property": "electric field gradients and quadrupole couplings", "method": {"name": "r²SCAN+rVV10", "program": "dft", "known_error": "In our tests on 74 crystals, 83 quadrupole couplings of various elements lay typically 10% from the measured ones, and within 25% four times in five, though small ones can be far off."}, "notes": ["The gradients are for atoms at rest. Vzz is the tensor's principal value of largest size. A coupling is the size of eQVzz/h, for the isotope's tabulated quadrupole moment Q (Stone, IAEA, INDC(NDS)-0833, 2021). A site's number counts its element's sites in the structure's order.", "Spin–orbit coupling is left out, which can move the gradients at and beside Te. In our tests it moved some heavy elements' by next to nothing, and Bi's in Bi₂Se₃ by over half.", "The remaining notes are on the crystal's structure and ground state.", "With spin–orbit coupling a gap in r²SCAN+rVV10 is usually too narrow, so it needn't be nearer the real one than the gap without."], "caution": "The crystal's structure or ground state is in some doubt; see the notes after the results.", "structure": {"cell": {"a": 13.283, "b": 5.883, "c": 5.953, "beta": 112.92}, "sites": [["Li", "4a", 0, 0.232, 0], ["As", "4a", 0.2161, 0.2839, 0.6624], ["Te", "4a", 0.0074, 0.2632, 0.5132], ["Te", "4a", 0.2591, 0.2659, 0.2575]], "relaxed_in": "r²SCAN+rVV10", "starting_structure": "a guess, made by putting other elements into another crystal's structure, and relaxing or resizing it with learned potentials"}, "values": {"sites": {"Li": {"Vzz_1e21_V_per_m2": 0.065, "asymmetry": 0.25, "isotope": "7Li", "quadrupole_coupling_size_MHz": 0.063, "highest_NQR_line_MHz": 0.032}, "As": {"Vzz_1e21_V_per_m2": -11.7, "asymmetry": 0.36, "Vzz_axis": "at 34° to its shortest bond (to Te)", "isotope": "75As", "quadrupole_coupling_size_MHz": 88.2, "highest_NQR_line_MHz": 45.0}, "Te1": {"Vzz_1e21_V_per_m2": 65.2, "asymmetry": 0.02}, "Te2": {"Vzz_1e21_V_per_m2": -60.7, "asymmetry": 0.13}}}, "ground_state": {"method": "r²SCAN+rVV10", "program": "dft", "energy_above_hull_meV_per_atom": 25, "magnetic_order": "none"}, "notes_on_the_results": {"notes": ["By Löwdin's projections, As's p orbital along the axis of Vzz holds 1.15 electrons, and the two across it 0.99 each on average. These counts move charge from anions to cations, so they compare only between sites with like neighbours, and to about 0.03 electron. In our tests an imbalance of under 0.2 electron followed the gradient poorly.", "The remaining notes are on the crystal's structure and ground state.", "In r²SCAN+rVV10, a gap as narrow as this crystal's is often half the real one, or less."]}, "run_times": {"this_property": ["r²SCAN+rVV10 single point with electric field gradients (8 atoms, 200 k-points): 23 s on 4 vCPUs (Intel Xeon).", "r²SCAN+rVV10 single point (8 atoms, 200 k-points): 61 s on 4 vCPUs (Intel Xeon).", "Together these used 5.6 vCPU-minutes."]}}